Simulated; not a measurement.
{"formula": "Rb3NdY2S6", "space_group": "C2/m", "property": "band gap", "method": {"name": "HSE06, without phonons or spin–orbit coupling", "program": "our DFT code", "known_error": "In our tests on six semiconductors with 4f electrons in the core, HSE06's gap was narrower than the measured one, mostly an edge of absorption, by 0.35 eV on average and by up to 0.6."}, "notes": ["HSE06's band edges were sought on its k-mesh, at points where the ground state's bands lie at or near their edges, and where its own levels pointed to a narrower gap. So a place that symmetry doesn't fix is usually taken from those bands, and is only rough.", "Real 4f levels can lie within the gap, and absorb light below it.", "Coordinates of k are in the reciprocal axes of the conventional cell.", "The remaining notes are on the crystal's structure and ground state.", "Nd is calculated as trivalent, with its 4f electrons held in the core, so their moment and levels are left out. Its PAW file is pslibrary's, regenerated with an added f projector that was set by agreement with VASP."], "structure": {"cell": {"a": 7.094, "b": 12.287, "c": 7.976, "beta": 107.26}, "sites": [["Rb", "2a", 0, 0, 0], ["Rb", "4g", 0, 0.3349, 0], ["Nd", "2d", 0, 0.5, 0.5], ["Y", "4h", 0, 0.1668, 0.5], ["S", "4i", 0.2236, 0, 0.6957], ["S", "8j", 0.2363, 0.3292, 0.6961]], "relaxed_in": "r²SCAN+rVV10", "starting_structure": "a calculated one from the Alexandria database"}, "values": {"band_gap_eV": 3.21, "gap_type": "indirect", "valence_top_at": "Γ", "conduction_bottom_at": "zone-boundary point k = (0, 1, 0)", "least_direct_gap_eV": 3.55, "least_direct_gap_at": "near k = (0.5, 0.36, −0.47)"}, "ground_state": {"method": "r²SCAN+rVV10", "program": "our DFT code", "energy_above_hull_meV_per_atom": 3, "band_gap_eV": 2.6, "magnetic_order_without_4f_moments": "none"}, "run_times": {"this_property": ["Our DFT code, HSE06 single point with band energies (12 atoms, 30 k-points, bands at 5 k-points): 2.2 min on 16 vCPUs (Intel Xeon)."]}}